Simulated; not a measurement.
{"fragment": "SiHF2", "formula": "SiHF2", "face": "C54-TiSi₂(131)", "about": "Part of a network of reactions for the thermal atomic layer deposition of TiSi2 on itself. The slab was cut from the crystal at rev-vdW-DF2's lattice (a = 4.805, b = 8.267, c = 8.541 Å), and is 7.5 Å thick, with its lowest 50% of atoms held and Si and Ti outermost. In rev-vdW-DF2 its surface energy is 10% above that of the lowest face that was tried, (111), at chemical potentials midway between those of the film's equilibria with its two neighbouring solids. In rev-vdW-DF2's tests of this slab with Cl, CO and an adatom, a finer k-mesh than the energies' moved an energy of adsorption by up to 0.01 eV (0.8%), a wider cell (where the site was the same) by 0.008 eV (0.5%), and more held layers by 0.01 eV (0.7%), where the percentages are of those energies' mean size. By rev-vdW-DF2's static energies this ending would take up more Si even at the film's Si-poor limit, so a lone fragment here binds to a face that would probably be partly covered. The film is taken to be this form of the crystal, though it may grow in another, or be amorphous.", "method": "Plane-wave PAW DFT. rev-vdW-DF2 made the structures and vibrations, from starts that learned potentials proposed, and r²SCAN+rVV10, optB88-vdW and RPBE are single points on those structures. optB88-vdW is close kin to rev-vdW-DF2, so their agreement shows little, and RPBE has no dispersion, so it binds large fragments too weakly. A star marks what is adsorbed. Each fragment is alone in its cell on a clean face, where a film that grows is crowded and rough. Energies are electronic, with no zero-point energy unless they say so. The slab is Ti24Si48, with its lowest 36 atoms held, in a cell of 1.11 nm² by 22.5 Å, with a dipole correction. Its k-mesh is 2×2 shifted for structures and 3×3 shifted for energies, which are extrapolated from a Gaussian smearing of 0.2 eV. Each energy had a search for lower electronic states. rev-vdW-DF2's also tested for a magnet, and the other methods have spin only where it found one. Free molecules and solids were relaxed in rev-vdW-DF2 too, in cells and meshes of their own, and each method has one cutoff for them and the slab. Atoms count as bonded within 1.22 times the sum of their covalent radii plus 0.1 Å, and hollows of different stacking aren't told apart. Wavenumbers are with the slab held still, so by the reduced mass the stretch of a bond to one of its atoms is too low, by up to about half where that atom is much the lighter.", "search": "The learned potential PET-MAD relaxed 112 starts, which were made by docking it at random sites. It then tried 64 changes to the lowest. Another learned potential relaxed 144 more starts. DFT relaxed 4 of the proposed structures.", "known_errors": ["Against 9 binding energies of H, O and small molecules on Ru, Rh and Ir, derived from measurements, the mean absolute error was 0.33 eV (29% of the mean size) in rev-vdW-DF2, 0.49 (43%) in r²SCAN+rVV10, 0.33 (29%) in optB88-vdW and 0.29 (25%) in RPBE. In rev-vdW-DF2, all of them were too strong. RPBE's error is mostly that of NH₃ and two alkanes, which it binds too weakly or not at all. In rev-vdW-DF2, 7 differences between them of over 0.2 eV (0.61 on average) were 25% off, and 100% had the right sign. So rev-vdW-DF2 missed our pass mark (0.2 eV and 25%, with differences under 50% off and 85% right in sign). Trends between faces are barely tested. No measured case had a halogen, a precursor or a large ligand, or was on Mo or a compound.", "A random 75 early fragments were searched again, about three times as hard and from another seed. In rev-vdW-DF2 that found a state over 0.1 eV lower (3% of a mean formation energy) in 6 of them, by at most 0.8 eV. The larger ones among them had had about 50 to 65 starts on PET-MAD, where later ones have 112."], "first_starts_that_became_something_else_on_PET-MAD": {"SiHF* + F*": 4}, "formation_energy_eV": {"reaction": "2 HF(g) + SiH4(g) → SiHF2* + 2.5 H2(g)", "rev-vdW-DF2": -3.97, "r²SCAN+rVV10": -4.28, "optB88-vdW": -4.01, "RPBE": -3.12, "range": "1.16 eV, 30% of their mean size (0.31 eV without RPBE)", "signs": "agree"}, "in_rev-vdW-DF2": {"bonded": "Si to 3 Si and 2 Ti; H to 1 Ti; F to 1 Ti", "bonds_to_the_slab_Å": {"Si2–Si(s)": [2.48, 2.56, 2.57], "Si2–Ti(s)": [2.67, 2.94], "H3–Ti(s)": [1.91], "F4–Ti(s)": [2.15]}, "own_bonds_Å": {"F1–Si2": 1.62, "Si2–H3": 1.65, "Si2–F4": 1.77}, "bader_charge_e": -0.52, "bader_charges_e": {"F1": -0.85, "Si2": 1.8, "H3": -0.62, "F4": -0.85}, "work_function_eV": {"clean": 4.38, "with_it": 4.95}, "d_band_centre_of_the_bonded_atoms_when_clean_eV": 0.95, "largest_move_of_a_slab_atom_Å": 0.2, "wavenumbers_cm-1": "104 138 155 177 227 284 357 501 629 795 1284 1346", "poses_and_their_eV_above_it_on_the_structures_mesh": [["Si to 3 Si and 2 Ti; H to 1 Ti; F to 1 Ti", 0.0], ["Si to 3 Si and 2 Ti; H to 1 Ti; F to 1 Ti", 0.12], ["F to 1 Ti (×2); Si to 3 Si and 2 Ti", 0.14], ["Si to 2 Si and 2 Ti; H to 1 Ti; F to 1 Ti", 0.39]], "structure_Å": "F1 0.00 0.00 2.59; Si2 0.72 -0.56 1.25; H3 0.44 -2.12 1.70; F4 2.36 -0.36 1.88; Si(s) 1.85 -1.63 -0.79; Si(s) -1.07 -0.40 -0.59; Si(s) 0.68 1.53 -0.09; Ti(s) 3.25 0.34 0.06; Ti(s) -0.26 -2.73 0.03"}, "run_times": ["a search for a fragment's poses with the learned potential PET-MAD (76 atoms): 467 s on 16 vCPUs (Intel Xeon).", "relaxations with a learned potential, and not DFT (76 atoms): 13 s on one shared H100.", "rev-vdW-DF2 relaxation of a slab, 5 runs (72 to 76 atoms): 31 to 108 s each on 16 vCPUs (AMD EPYC, Intel Xeon).", "rev-vdW-DF2 single point on a slab, with a search for lower electronic states, 3 runs (72 to 76 atoms): 17 to 180 s each on 16 vCPUs (AMD EPYC, Intel Xeon).", "r²SCAN+rVV10 single point on a slab, with a search for lower electronic states, 2 runs (72 to 76 atoms): 97 to 137 s each on 16 vCPUs (AMD EPYC, Intel Xeon).", "optB88-vdW single point on a slab, with a search for lower electronic states, 2 runs (72 to 76 atoms): 41 to 58 s each on 16 vCPUs (AMD EPYC, Intel Xeon).", "RPBE single point on a slab, with a search for lower electronic states, 2 runs (72 to 76 atoms): 20 to 38 s each on 16 vCPUs (AMD EPYC, Intel Xeon).", "rev-vdW-DF2 force constants of an adsorbate by finite differences in the DFT code (76 atoms): 233 s on 16 vCPUs (AMD EPYC)."]}